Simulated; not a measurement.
{"formula": "NaTlBaO3", "space_group": "C2/c", "property": "relaxed structure and formation energy", "method": {"name": "r²SCAN", "program": "dft", "known_error": "On oxides and halides in our tests, it missed measured formation enthalpies by 0.07 eV per atom and volumes by 1% on average. Its competing phases and elements may have used any of our builds. Put on one zero, their energies agreed within 0.13 meV per atom in nine of ten, but about one magnetic run in fifty ended in another state."}, "notes": ["A learned potential took the relaxation's first steps, and DFT finished it. No distortion of lower symmetry was looked for, except any that an order of spins or orbitals brings, so the crystal may be unstable against one.", "The values with spin–orbit coupling rest on a further run, with no atom moved. All the others leave it out.", "The hull is built from a list of measured and predicted phases of these elements, in the same method. Most of those were relaxed by a learned potential and then loosely by DFT, which in a few left the potential's cell as it was.", "Without spin–orbit coupling, which lowers free atoms of Tl, Pb, Bi and Po, the cohesive energy is too high.", "A label such as O1 counts that element's sites, in the structure's order.", "The formation energy is relative to bcc Na, hcp Tl, bcc Ba and O₂ molecules.", "Our list of phases has no other structure of this formula, so none was compared.", "The gap in r²SCAN is typically 20 to 30% too narrow, by our tests."], "values": {"formation_energy_eV_per_atom": -1.729, "energy_above_hull_meV_per_atom": 0, "cohesive_energy_eV_per_atom": 4.02, "band_gap_eV": 1.58, "gap_is_direct": true, "least_direct_gap_eV": 1.58, "density_g_per_cm3": 7.02, "volume_Å3_per_atom": 16.28, "magnetic_order": "none", "formation_energy_with_spin_orbit_eV_per_atom": -1.719, "band_gap_with_spin_orbit_eV": 1.57, "least_direct_gap_with_spin_orbit_eV": 1.57, "dimensions_of_bonding": 3, "is_polar": false, "nearest_neighbours_Å": {"Tl–O": 2.15, "Na–O": 2.29, "Ba–O": 2.82}, "neighbours": {"Na": "5 O (1 at 2.29, 2 at 2.34 and 2 at 2.39 Å) [NaO₅ trigonal bipyramid]", "Tl": "5 O (1 at 2.15, 2 at 2.24 and 2 at 2.29 Å) [distorted TlO₅ trigonal bipyramid]", "Ba": "8 O at 2.82 to 2.95 Å [BaO₈ cube]", "O1": "1 Tl at 2.15 Å, 1 Na at 2.29 Å and 4 Ba (2 at 2.92 and 2 at 2.95 Å)", "O2": "2 Tl at 2.24 and 2.29 Å, 2 Na at 2.34 and 2.39 Å and 2 Ba at 2.82 and 2.87 Å"}, "shortest_distances_of_other_pairs_Å": {"Na–Tl": 3.25, "Tl–Tl": 3.27, "Na–Na": 3.28, "Ba–Ba": 3.59, "Na–Ba": 3.62, "Tl–Ba": 3.64}, "lowest_mixture_of_other_formulas": [{"formula": "NaTlO2", "space_group": "R-3m", "share_of_atoms": 0.667, "formation_energy_eV_per_atom": -1.212, "structure_is_from": "the Materials Project"}, {"formula": "BaO", "space_group": "Fm-3m", "share_of_atoms": 0.333, "formation_energy_eV_per_atom": -2.759, "structure_is_from": "the Materials Project"}], "energy_above_that_mixture_meV_per_atom": -1}, "structure": {"cell": {"a": 5.832, "b": 11.753, "c": 5.885, "beta": 104.46}, "sites": [["Na", "4e", 0, 0.0616, 0.25], ["Tl", "4e", 0, 0.4391, 0.25], ["Ba", "4e", 0, 0.7536, 0.25], ["O", "4e", 0, 0.2566, 0.25], ["O", "8f", 0.2345, 0.4373, 0.99]], "relaxed_in": "r²SCAN", "before_relaxation": {"source": "a calculated one from the Alexandria database", "space_group": "C2/c", "cell": {"a": 5.92, "b": 11.941, "c": 5.964, "beta": 104.05}, "sites": [["Na", "4e", 0, 0.0615, 0.25], ["Tl", "4e", 0, 0.439, 0.25], ["Ba", "4e", 0, 0.7521, 0.25], ["O", "4e", 0, 0.2568, 0.25], ["O", "8f", 0.2336, 0.4372, 0.9906]]}}, "notes_on_the_results": {"notes": ["Through its 5 O, Na shares edges with 2 Na, 2 Tl and 5 Ba, and corners with 5 Tl and 2 Ba. Through its 5 O, Tl shares edges with 2 Na, 2 Tl and 5 Ba, and corners with 5 Na and 2 Ba. Through its 8 O, Ba shares faces with 2 Ba, edges with 5 Na, 5 Tl and 2 Ba, and corners with 2 Na, 2 Tl and 4 Ba.", "The relaxed crystal is itself among the listed phases, one from Alexandria.", "No moments survive from a start with parallel spins.", "The band gap is direct, at Γ. The valence bands are as high at a point near k = (0.11, 0, 0), to within 0.01 eV. Here k is in the reciprocal axes of the conventional cell."]}, "run_times": {"relaxation_and_ground_state": ["The learned potential PET-MAD, first guess at the structure, which DFT may not use (12 atoms): 10 s on 4 vCPUs (AMD EPYC).", "r²SCAN single point, 3 runs (12 atoms): from 8 s (36 k-points) to 22 s (240 k-points) on 4 vCPUs (Intel Xeon), summing to 45 s.", "r²SCAN relaxation (12 atoms, 48 k-points, 5 steps): 16 s on 4 vCPUs (Intel Xeon 6975P-C).", "r²SCAN single point with band energies, 2 runs (12 atoms, 48 k-points): 11 s (bands at 16 k-points) and 16 s (bands at 94 k-points) on 4 vCPUs (Intel Xeon).", "r²SCAN+SOC single point with band energies (12 atoms, 36 k-points, bands at 12 k-points): 79 s on 4 vCPUs (AMD EPYC 7R43).", "Together these used 12 vCPU-minutes."]}}